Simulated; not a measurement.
{"formula": "V2Rh5Ge", "space_group": "Pbam", "property": "magnetic ground state among collinear orders", "method": {"name": "r²SCAN", "program": "dft", "known_error": "On metals of V to Ni other than oxides and halides in our tests, it told rightly whether a magnet has a net moment or is an antiferromagnet in 82 of 96, made strong magnets' net moments 14% too large on average, and gave moments to 13 of 22 that have no magnetic order. Its competing phases and elements may have used any of our builds. Put on one zero, their energies agreed within 0.13 meV per atom in nine of ten, but about one magnetic run in fifty ended in another state."}, "notes": ["The moments are spins alone, and a site's is that within a sphere whose radius is about 0.4 of its atom's shortest bond.", "A label such as Rh2 counts that element's sites, in the structure's order.", "Plain r²SCAN's moments in the antiferromagnetic metals that we tested were about right where the measured ones are large, but 1 to 2 μB too high where those are about 2 μB or less. Plain r²SCAN also gives moments, small or large, to many metals that have no magnetic order."], "caution": "Some of these results are doubtful; see the notes after them.", "values": {"magnetic_order": "antiferromagnetic", "kind_of_order_is_decided_in_this_method": true, "net_moment_μB_per_formula_unit": 0.0, "site_moments_μB": {"V": [1.17, -1.17], "Rh2": [0.04, -0.04]}, "list_of_orders": [{"order": "the ground state's order (spins opposed in all of the V–V pairs at 3.50 Å and all at 3.53 Å)", "energy_meV_per_magnetic_atom": -3.9}, {"order": "parallel spins", "energy_meV_per_magnetic_atom": 0}, {"order": "spins opposed in 1/4 of the V–V pairs at 3.50 Å and 1/4 at 3.53 Å", "energy_meV_per_magnetic_atom": 21}, {"order": "spins opposed in all of the V–V pairs at 3.50 Å and none at 3.53 Å", "energy_meV_per_magnetic_atom": 26}]}, "structure": {"cell": {"a": 5.348, "b": 10.474, "c": 3.891}, "sites": [["V", "4g", 0.1775, 0.1423, 0], ["Rh", "2b", 0, 0, 0.5], ["Rh", "4g", 0.1941, 0.3907, 0], ["Rh", "4h", 0.0651, 0.7439, 0.5], ["Ge", "2d", 0, 0.5, 0.5]], "relaxed_in": "r²SCAN", "starting_structure": "a calculated one from the Alexandria database"}, "ground_state": {"method": "r²SCAN", "program": "dft", "energy_above_hull_meV_per_atom": 0}, "notes_on_the_results": {"notes": ["By their coarse meshes of k-points, the list's energies can be several meV off.", "Spins are opposed in all of the V–V pairs at 3.50 Å and in all at 3.53 Å.", "This is the lowest state found from 15 collinear starts. The list's distances and energies, per V, are from rougher runs with fewer k-points, on the structure relaxed from parallel spins. With the full k-points, and relaxed only where that promised a gain, this state lies 4.3 meV per V below parallel spins. Relaxing this order promised next to no gain, so its structure is the one to which the parallel start relaxed. The list leaves out further states, from +28 up."]}}